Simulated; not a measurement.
{"formula": "LaCuO2", "space_group": "R-3m", "property": "relaxed structure and ground state", "method": {"name": "rVV10", "program": "VASP 6.6.1", "in_general": "The crystal is relaxed with density functional theory in VASP, a plane-wave PAW code, using rVV10, a nonlocal van der Waals functional, with spin. DFT starts from a learned potential's guess (PET-MAD or PET-OMat) where that lies near the starting structure, and from the starting structure too where the guess goes far. A few collinear magnetic orders are tried wherever a moment survives, and the relaxation keeps the starting symmetry unless such an order lowers it. All this is at 0 K, for perfectly ordered crystals, without zero-point energy, spin–orbit coupling or a Hubbard U. VASP gives the energies, forces and stresses, and our own optimiser moves the atoms and the cell, with the stress corrected for the finite cutoff."}, "structure": {"cell": {"a": 3.876, "c": 17.123}, "sites": [["La", "3a", 0, 0, 0], ["Cu", "3b", 0, 0, 0.5], ["O", "6c", 0, 0, 0.3935]], "relaxed_in": "rVV10", "starting_structure": "a measured one from the Crystallography Open Database", "before_relaxation": {"space_group": "R-3m", "cell": {"a": 3.83, "c": 17.1}, "sites": [["La", "3a", 0, 0, 0], ["Cu", "3b", 0, 0, 0.5], ["O", "6c", 0, 0, 0.392]]}}, "values": {"volume_Å3_per_atom": 18.57, "density_g_per_cm3": 5.24, "formation_energy_eV_per_atom": -2.476, "band_gap_eV": 2.44, "least_direct_gap_eV": 2.46, "magnetic_order": "none"}, "measured": ["Measured at an unlisted temperature: a = 3.830 Å and c = 17.100 Å (Haas and Kordes, Zeitschrift für Kristallographie 129, 259, 1969; COD 9008169). The relaxed volume is 2.5% larger. In the measured cell, the relaxed fractional coordinates put every atom within 0.03 Å of its measured place."], "notes_on_the_results": {"notes": ["Relaxed LaCuO₂: space group R-3m, 4 atoms in the primitive cell, 18.57 Å³ per atom, 5.24 g/cm³", "Neighbours: La has 6 O at 2.46 Å. Cu has 2 O at 1.82 Å (180° apart). O has 1 Cu at 1.82 Å and 3 La at 2.46 Å. The shortest La–Cu distance is 3.63 Å, La–La 3.88 Å and Cu–Cu 3.88 Å.", "Formation energy: −2.476 eV per atom, from double hcp La (space group P6_3/mmc), fcc Cu (space group Fm-3m) and O₂ molecules.", "Magnetism: no moments survive from a start with parallel spins.", "Band gap (rVV10): 2.44 eV, indirect, from the zone-boundary point k = (0, 0, 1.5) to the zone-boundary point k = (0.5, 0, 0.5). The least direct gap is 2.46 eV, at the zone-boundary point k = (0.5, 0, 0.5). Here k is in the reciprocal axes of the conventional cell."]}, "run_times": {"this_calculation": ["VASP, rVV10 single point, 2 runs (4 atoms): 37 s (256 k-points) and 53 s (108 k-points, spin-polarised, light settings) on 16 vCPUs.", "The learned potential PET-OMat, finite-difference Hessian to precondition DFT's relaxation (4 atoms): 4 s on 4 vCPUs (AMD EPYC).", "VASP, rVV10 relaxation (4 atoms, 108 k-points, 3 steps): 64 s on 16 vCPUs (AMD EPYC).", "VASP, rVV10 single point with band energies (4 atoms, 196 k-points, bands at 106 k-points): 45 s on 16 vCPUs (Intel Xeon).", "Together these used 53 vCPU-minutes."]}}